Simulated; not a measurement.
{"material": "amorphous Ni₆₁Al₂₅Nb₉Ta₅", "nominal_atomic_percent": {"Al": 25.0, "Nb": 9.0, "Ni": 61.0, "Ta": 5.0}, "how_its_cells_were_made": "The learned potential PET-MAD-S 1.6 cooled 6 melts of about 100 atoms (starting temperature 2000 to 2300 K) at 22 to 25 K/ps, with its pressure corrected to DFT's, to 45% of their starting temperature, and then to 300 K in a few ps. VASP, in r²SCAN at one k-point, without spin, then relaxed each glass's atoms and volume at 0 K. So fast a quench leaves more disorder than a real glass has, and the composition may really crystallise or unmix.", "cell": "Number 2 of 6. One cell's values scatter about the glass's.", "atoms_in_the_cell": {"Al": 26, "Nb": 9, "Ni": 63, "Ta": 5}, "structure": {"method": "A learned potential's quench, relaxed in r²SCAN by VASP.", "cubic_cell_side_angstrom": 10.842, "positions_angstrom": {"Al": [[4.11, 5.81, 0.06], [9.33, 4.34, 0.44], [6.29, 6.95, 6.24], [5.23, 4.73, 2.47], [4.33, 5.5, 5.04], [6.03, 7.51, 9.71], [7.45, 7.33, 3.46], [1.88, 0.74, 5.17], [0.84, 6.66, 8.13], [10.16, 4.84, 6.23], [1.03, 9.73, 7.07], [3.53, 8.64, 3.18], [7.53, 4.57, 6.61], [10.09, 7.94, 10.44], [2.48, 4.52, 2.65], [10.61, 3.53, 2.57], [6.52, 4.37, 10.84], [0.94, 0.7, 9.96], [6.46, 0.97, 3.86], [8.44, 10.12, 3.08], [5.86, 9.74, 5.7], [4.72, 10.4, 1.65], [7.18, 8.79, 0.99], [5.42, 1.78, 0.1], [2.94, 3.46, 7.63], [10.65, 1.12, 6.94]], "Nb": [[8.68, 6.67, 8.14], [9.18, 10.84, 0.25], [8.19, 3.32, 4.27], [1.94, 9.17, 0.8], [0.37, 6.46, 2.1], [4.46, 1.59, 6.09], [4.0, 2.05, 2.9], [3.23, 10.17, 8.94], [4.05, 6.11, 7.91]], "Ni": [[3.81, 3.51, 0.83], [2.42, 6.64, 4.15], [0.83, 4.73, 4.38], [10.51, 5.62, 9.79], [7.88, 2.37, 0.15], [2.02, 5.48, 6.41], [4.21, 7.92, 5.49], [1.19, 8.78, 9.25], [4.26, 1.63, 8.82], [2.48, 0.02, 2.65], [8.65, 4.17, 8.93], [10.16, 10.21, 8.77], [3.46, 7.81, 9.72], [7.78, 4.76, 2.15], [8.78, 1.73, 2.44], [2.15, 9.19, 5.02], [1.68, 2.46, 3.64], [8.66, 6.74, 5.65], [2.09, 1.21, 7.64], [4.58, 3.95, 9.36], [8.6, 0.77, 4.98], [1.74, 2.11, 1.34], [2.39, 2.65, 9.88], [7.14, 8.71, 7.53], [2.24, 5.01, 9.36], [10.38, 2.18, 0.47], [5.32, 9.87, 10.16], [6.1, 9.3, 3.25], [3.25, 0.69, 0.26], [2.53, 7.96, 7.18], [5.56, 3.31, 4.45], [1.08, 4.29, 0.55], [4.87, 8.55, 7.82], [9.69, 8.08, 3.68], [10.14, 9.1, 1.64], [6.45, 5.38, 8.55], [9.28, 1.68, 9.09], [7.14, 0.39, 9.72], [5.72, 0.09, 7.78], [4.67, 8.15, 1.01], [6.84, 2.02, 6.13], [6.45, 2.72, 2.13], [3.54, 10.21, 6.56], [6.93, 0.37, 1.44], [4.26, 10.71, 4.21], [10.54, 10.09, 5.02], [6.34, 6.49, 1.26], [8.05, 6.25, 10.42], [2.86, 6.79, 1.82], [3.1, 3.51, 5.17], [5.2, 4.03, 6.8], [1.51, 6.81, 10.69], [0.98, 3.12, 6.28], [8.88, 6.93, 1.61], [1.06, 8.75, 3.11], [10.4, 2.16, 4.62], [5.07, 6.94, 3.29], [8.11, 8.94, 9.59], [6.76, 5.39, 4.46], [9.07, 2.77, 6.83], [9.42, 5.57, 3.73], [9.65, 8.62, 7.08], [8.1, 9.1, 5.24]], "Ta": [[0.13, 0.52, 2.71], [8.17, 0.06, 7.3], [6.73, 2.58, 8.52], [0.42, 7.36, 5.39], [0.25, 3.36, 8.79]]}}, "density": {"method": "The volume that VASP's r²SCAN gave after the learned potential's quench.", "known_error": "Against 31 measured amorphous metals it was 3% high on average, and its root-mean-square error in a change was 9%.", "g_per_cm3": 8.0}, "resistivity": {"method": "Calculated by the Kubo–Greenwood formula, in r²SCAN without spin, by our plane-wave PAW DFT code, at 500 eV on a shifted 3×3×3 mesh. The formula's delta function is broadened to a half-width of 0.1 eV at 1/e of its height. The conductivity is averaged over the axes. The structure is VASP's relaxed one, with no thermal motion, so the temperature enters only by the Fermi function. Spin–orbit coupling, localisation beyond the cell, and a real sample's impurities, voids and surfaces are left out.", "known_error": "It narrowly missed our bar on 93 measured amorphous metals with under 40% of Mn, Fe and Co. It was about 10% low on average, and the root-mean-square error of the logarithm was 26% (32% among films), against 53% for one constant. By a split made afterwards, the 71 that are based on transition metals give 21% against 28%, with 83% of clearly different pairs in the right order, where our bar is 85%. All ten that measure over 300 µΩ cm came out at 0.4 to 0.7 of that. Only one of the 93 held nitrogen, and none was a boride or phosphide of an early transition metal.", "at_300_k_microohm_cm": 167.0, "at_other_broadenings_microohm_cm": {"0.05 eV": 180.0, "0.2 eV": 153.0, "0.4 eV": 151.0}, "notes_on_the_results": {"cautions": ["Among the checked alloys that were calculated at 100 to 200 µΩ cm, one constant did as well as this method (22%), so a small difference from another such alloy may not be real."]}}, "density_of_states": {"method": "Our sums over the same levels, in r²SCAN without spin, by our plane-wave PAW DFT code, each broadened by exp(−x²/s²) with s = 0.15 eV, and counting both spins.", "known_error": "It wasn't checked against measurements. A measured Sommerfeld coefficient is larger than the bare one, by the electrons' coupling to vibrations and spins.", "at_the_fermi_level_per_ev_and_atom": 0.58}, "run_times": ["r²SCAN ground state and Kubo–Greenwood sums in our DFT code (103 atoms): 211 s on 16 vCPUs (AMD EPYC)."]}